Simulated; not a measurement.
{"material": "amorphous Sn₆₃In₂₁Ga₁₆ oxide", "family": "amorphous oxide semiconductors", "design": {"base": "Sn", "second": "In", "second_percent": 21, "third": "Ga", "third_percent": 16, "fourth": null, "fourth_percent": 0}, "nominal_atomic_percent": {"Ga": 5.68, "In": 7.46, "O": 64.48, "Sn": 22.38}, "method": "One cell of this glass, which learned potentials quenched from the melt and DFT then relaxed. One cell's values scatter about the glass's. Springs kept the hot anions from pairing. So fast a quench leaves more disorder than a real glass has, and the composition may really crystallise or unmix. VASP then calculated the cells in r²SCAN+rVV10 at one k-point, without spin. A cell counts as relaxed if no force is over 0.15 eV/Å. A learned potential proposes how the ions follow a strain or a field, and directions in which it slides are pinned. That can leave one cell's modulus a fifth too high. The moduli are Voigt's averages, an upper bound. Neighbours are counted within 1.32 times the cation's usual distance to its three nearest anions, and their means are over the cations. The mean bond length averages each kind of bond's median. The formation energy is from the elements' crystals and molecules, whose runs had their own cutoff and k-meshes, with no correction. The electrons' responses are plain r²SCAN's. ε∞ is from our DFT code, by perturbation theory on a 3×3×3 mesh, with the cells as VASP had relaxed them. The ions' part of κ is VASP's, with Born charges from a finite field at one k-point. The spectrum is VASP's, of independent electrons on a 3×3×3 mesh, with the empty bands raised by HSE06's shift. Tauc's line is fitted where α is 30,000 to 200,000 per cm, and no gap is given where it ends well below the cells' lowest transitions. The index is at 633 nm, from our DFT code's ε∞, with that spectrum's dispersion.", "check_against_measurements": {"summary": "Against measurements on dense films and bulk glasses of oxides and oxynitrides, this method's mean error, and its root-mean-square error in a change, were: density 1% low and 5% (45 cases); Young's modulus 18% low and 21% (29 cases); index 1% high and 3% (34 cases); dielectric constant κ 3% low and 37% (76 cases); Tauc gap 13% low and 23% (31 cases, and 1 with no value). Over amorphous materials of all sorts, they were 1% high and 2% for 50 bond lengths, and 1% high and 13% for 53 coordination numbers. No formation energy or thermal conductivity was compared. Those cases had ε∞ from VASP's finite field at one k-point, so the index and κ with our DFT code's ε∞ haven't been compared with measurements.", "properties": {"density": {"bar": "met", "least_change_taken_as_resolved": "12%"}, "Young's modulus": {"bar": "missed, with an error in a change of 21% (23% among films), against a bar of 11% and 64% for predicting no change", "least_change_taken_as_resolved": "26%"}, "refractive index": {"bar": "missed, with an error in a change of 4.1% among films, against a bar of 3.5% and 19% for predicting no change", "least_change_taken_as_resolved": "7%"}, "dielectric constant κ": {"bar": "missed, with an error in a change of 37% (45% among films), against a bar of 15% and 90% for predicting no change", "least_change_taken_as_resolved": "57%"}, "mean bond length": {"bar": "missed, with an error in a change of 2.7% among films, against a bar of 2% and 22% for predicting no change", "least_change_taken_as_resolved": "4%"}, "mean coordination number": {"bar": "missed, with an error in a change of 13% (15% among films), against a bar of 10% and 69% for predicting no change", "least_change_taken_as_resolved": "17%"}}}, "atoms_in_the_cell": {"Ga": 5, "In": 7, "O": 62, "Sn": 22}, "density_g_per_cm3": 6.471, "youngs_modulus_gpa": 120.53, "mean_coordination": 5.647, "mean_bond_length_angstrom": 2.068, "formation_energy_ev_per_atom": -1.773, "static_dielectric_constant": 14.17, "refractive_index": 2.136, "bulk_modulus_gpa": 114.942, "shear_modulus_gpa": 45.475, "electronic_dielectric_constant": 4.307, "hse06_gap_between_levels_at_gamma_ev": 2.262, "failures": [], "structure_from_the_learned_potential": {"cubic_cell_side_angstrom": 10.706, "positions_angstrom": {"Ga": [[7.152, 0.297, 1.724], [9.915, 4.917, 7.359], [8.064, 3.476, 0.831], [7.096, 1.292, 9.616], [9.737, 1.984, 6.051]], "In": [[3.518, 7.042, 9.86], [6.424, 8.866, 9.628], [6.444, 8.146, 4.298], [1.875, 3.679, 4.266], [0.024, 5.733, 10.324], [1.851, 7.185, 6.389], [3.591, 0.512, 9.252]], "O": [[6.822, 2.192, 1.532], [5.353, 10.065, 8.139], [1.617, 2.493, 2.614], [3.177, 10.089, 3.496], [2.751, 4.452, 9.993], [7.542, 9.306, 2.713], [9.195, 5.856, 5.823], [3.887, 2.855, 1.067], [7.999, 0.937, 8.102], [1.389, 7.421, 9.913], [1.936, 9.594, 5.851], [8.603, 2.246, 10.185], [1.158, 4.854, 1.138], [4.502, 5.751, 0.459], [5.288, 1.735, 9.75], [9.11, 6.304, 8.428], [10.553, 2.777, 4.643], [7.765, 8.916, 7.923], [7.611, 7.497, 0.118], [5.819, 4.302, 2.777], [10.387, 6.794, 1.431], [4.165, 3.492, 8.111], [1.775, 7.39, 4.325], [6.717, 4.912, 7.878], [7.161, 10.485, 10.683], [8.551, 0.707, 5.483], [3.276, 6.064, 7.954], [7.985, 6.615, 3.119], [0.132, 1.226, 7.362], [4.574, 8.674, 0.077], [9.891, 9.438, 0.95], [9.246, 3.685, 2.279], [2.665, 9.464, 8.307], [0.189, 3.887, 8.905], [8.738, 0.835, 2.626], [10.656, 8.295, 6.971], [3.972, 7.715, 6.17], [3.489, 0.909, 7.003], [2.011, 8.24, 1.842], [1.988, 2.039, 9.45], [0.273, 0.287, 3.866], [6.538, 4.225, 10.505], [5.305, 0.311, 2.212], [3.943, 2.436, 4.206], [0.326, 5.18, 3.878], [6.17, 1.955, 6.382], [0.214, 10.408, 9.403], [2.605, 10.434, 0.422], [0.946, 5.46, 7.093], [8.166, 8.944, 5.345], [10.201, 8.511, 3.52], [2.386, 3.384, 6.222], [5.687, 6.952, 8.916], [4.957, 7.732, 2.876], [5.158, 4.514, 5.827], [0.189, 1.948, 0.661], [8.97, 3.345, 7.07], [7.812, 3.679, 4.533], [8.848, 4.977, 10.68], [6.695, 6.946, 6.005], [5.671, 9.906, 5.423], [2.951, 5.271, 3.157]], "Sn": [[3.972, 9.704, 6.561], [1.29, 6.357, 2.595], [2.182, 4.13, 8.093], [4.699, 3.7, 10.078], [7.079, 3.748, 6.309], [7.402, 5.844, 9.612], [0.842, 10.009, 7.534], [5.121, 2.4, 2.609], [9.036, 5.044, 3.86], [4.265, 2.585, 6.208], [8.665, 7.574, 6.764], [4.705, 5.814, 2.404], [7.075, 10.567, 6.761], [8.813, 7.933, 1.756], [3.939, 9.497, 1.797], [5.153, 6.184, 7.043], [0.973, 9.182, 0.205], [10.452, 1.78, 9.385], [10.363, 2.012, 2.719], [1.417, 9.305, 3.835], [1.907, 3.052, 0.673], [9.108, 10.12, 4.002]]}}, "structure_relaxed_by_dft": {"cubic_cell_side_angstrom": 10.686, "positions_angstrom": {"Ga": [[7.14, 0.294, 1.72], [9.892, 4.905, 7.348], [8.055, 3.47, 0.828], [7.088, 1.281, 9.596], [9.713, 1.98, 6.034]], "In": [[3.502, 7.043, 9.838], [6.405, 8.847, 9.603], [6.43, 8.13, 4.286], [1.868, 3.68, 4.268], [0.027, 5.728, 10.311], [1.846, 7.165, 6.373], [3.583, 0.504, 9.245]], "O": [[6.805, 2.186, 1.512], [5.343, 10.047, 8.112], [1.634, 2.487, 2.616], [3.177, 10.07, 3.506], [2.746, 4.445, 9.977], [7.528, 9.285, 2.71], [9.162, 5.837, 5.806], [3.891, 2.85, 1.07], [8.002, 0.935, 8.077], [1.372, 7.411, 9.893], [1.934, 9.593, 5.838], [8.597, 2.236, 10.165], [1.167, 4.848, 1.144], [4.48, 5.754, 0.462], [5.277, 1.728, 9.721], [9.09, 6.3, 8.412], [10.534, 2.786, 4.63], [7.756, 8.903, 7.91], [7.573, 7.474, 0.127], [5.828, 4.296, 2.775], [10.359, 6.771, 1.443], [4.165, 3.495, 8.094], [1.799, 7.381, 4.317], [6.703, 4.897, 7.875], [7.154, 10.45, 10.661], [8.53, 0.695, 5.466], [3.261, 6.049, 7.935], [7.941, 6.599, 3.115], [0.142, 1.226, 7.34], [4.556, 8.68, 0.064], [9.862, 9.421, 0.953], [9.233, 3.679, 2.278], [2.659, 9.429, 8.297], [0.187, 3.879, 8.887], [8.725, 0.84, 2.624], [10.634, 8.283, 6.945], [3.971, 7.705, 6.161], [3.475, 0.906, 6.998], [2.024, 8.217, 1.825], [1.988, 2.03, 9.43], [0.277, 0.289, 3.854], [6.524, 4.228, 10.493], [5.295, 0.307, 2.229], [3.943, 2.433, 4.204], [0.321, 5.189, 3.881], [6.158, 1.943, 6.362], [0.207, 10.384, 9.383], [2.586, 10.434, 0.447], [0.946, 5.436, 7.053], [8.163, 8.919, 5.328], [10.195, 8.487, 3.524], [2.37, 3.358, 6.22], [5.667, 6.941, 8.895], [4.944, 7.733, 2.856], [5.142, 4.51, 5.81], [0.193, 1.941, 0.663], [8.944, 3.331, 7.066], [7.794, 3.653, 4.521], [8.839, 4.975, 10.662], [6.677, 6.937, 5.997], [5.661, 9.895, 5.394], [2.956, 5.261, 3.164]], "Sn": [[3.966, 9.692, 6.533], [1.294, 6.351, 2.597], [2.177, 4.123, 8.08], [4.695, 3.688, 10.058], [7.061, 3.742, 6.296], [7.387, 5.832, 9.593], [0.84, 9.994, 7.517], [5.123, 2.393, 2.614], [9.011, 5.034, 3.849], [4.253, 2.577, 6.204], [8.648, 7.559, 6.748], [4.707, 5.804, 2.402], [7.06, 10.546, 6.745], [8.78, 7.906, 1.745], [3.933, 9.481, 1.799], [5.137, 6.172, 7.028], [0.966, 9.171, 0.209], [10.436, 1.774, 9.366], [10.354, 2.011, 2.712], [1.417, 9.292, 3.833], [1.912, 3.047, 0.678], [9.098, 10.097, 3.987]]}}, "run_times": ["r²SCAN response to a field in our DFT code, 4 runs (96 to 104 atoms): 30 to 35 s each on one H100."]}